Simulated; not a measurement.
{"formula": "DyNiBi", "space_group": "F-43m", "property": "second-order optical susceptibility", "method": {"name": "r²SCAN perturbation theory to third order, for the electrons at low frequency with the ions held", "program": "Our DFT code, with our own scripts for the figures over directions", "known_error": "In our tests on CdTe, ZnGeP₂, GaAs and ZnO, whose gaps in r²SCAN are under 1.5 eV, the largest entries were 1.2, 1.2, 1.35 and 3.2 times those measured with infrared light (ZnO's by Zu et al., arXiv:2304.14532), and a smaller entry was far rougher."}, "notes": ["The response has local fields but no excitons, and keeps r²SCAN's own gap, which is about 0.3 eV on its k-mesh, though a mesh can miss the band edges.", "d is half of χ⁽²⁾, in Voigt's notation with x, y and z along a, b and c. Symmetry, and Kleinman's at low frequency, gives the entries that aren't listed, and all change sign in the inverted crystal.", "A powder's d is Kurtz and Perry's root mean square over orientations, which ignores phase matching. The largest d is a size, without its sign.", "A direction in square brackets is a lattice vector's.", "If spin–orbit coupling, which this response leaves out, makes the real gap narrower than r²SCAN's is without it, the electrons' response is probably larger, and if it closes or inverts the gap these values don't hold.", "The remaining notes are on the crystal's structure and ground state.", "Dy is calculated as trivalent, with its 4f electrons held in the core, so their moment and levels are left out. Its PAW file is pslibrary's, regenerated with an added f projector that was set by agreement with VASP.", "Without spin–orbit coupling, the gap in r²SCAN of a compound of Pb, Bi or Po can be far wider than the real one, as it is in PbTe and Bi₂Te₃.", "The ground state's values with spin–orbit coupling are our DFT code's without it, plus the changes that VASP finds in r²SCAN, since our DFT code can't add it with our PAW files that hold 4f electrons in the core."], "caution": "The crystal's structure or ground state is in some doubt; see the notes after the results.", "values": {"powder_d_pm_per_V": 698, "largest_d_with_pump_and_harmonic_polarised_alike_pm_per_V": 954, "light_polarised_for_that_d": "along [111]", "d_pm_per_V": {"d14": -826}, "refractive_index": 4.449, "miller_ratio_pm_per_V": 0.105}, "structure": {"cell": {"a": 6.428}, "sites": [["Dy", "4a", 0, 0, 0], ["Ni", "4c", 0.25, 0.25, 0.25], ["Bi", "4b", 0.5, 0.5, 0.5]], "relaxed_in": "r²SCAN", "starting_structure": "a calculated one from the Materials Project"}, "ground_state": {"method": "r²SCAN", "program": "our DFT code", "energy_above_hull_meV_per_atom": 0, "magnetic_order_without_4f_moments": "none"}, "notes_on_the_results": {"notes": ["Miller's ratio is the powder's d over the cube of the mean linear susceptibility. The run bounds its own numerical error at 1.36 pm/V in an entry of d.", "The tests that give the known error had no compound of Dy or Bi.", "The remaining notes are on the crystal's structure and ground state.", "The ground state's band edges weren't searched for again with spin–orbit coupling, so its gap with that may be too wide."]}, "run_times": {"this_property": ["Our DFT code, r²SCAN DFPT Raman tensors and χ⁽²⁾ with their ground state (3 atoms, 5×5×5 k-mesh, 8×8×8 non-uniform k-mesh for the field's response in a reduced basis): 95 s on 16 vCPUs (AMD EPYC)."]}}